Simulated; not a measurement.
{"formula": "K9Fe2O7", "space_group": "P2_13", "property": "band gap", "method": {"name": "HSE06, without phonons or spin–orbit coupling", "program": "dft", "known_error": "In our tests on 44 magnetic insulators of 3d metals, HSE06 missed the measured gap, mostly an edge of absorption, by 0.7 eV on average, and was usually too wide."}, "notes": ["The least direct gap is taken within one spin.", "HSE06's band edges were sought on its k-mesh, at points where the ground state's bands lie at or near their edges, and where its own levels pointed to a narrower gap. So a place that symmetry doesn't fix is usually taken from those bands, and is only rough.", "Excitations within a partly filled d shell can absorb light far below this gap.", "Coordinates of k are in the reciprocal axes of the conventional cell.", "The remaining notes are on the crystal's structure and ground state.", "r²SCAN+U can choose the wrong magnetic order, or give one to a crystal that really has none."], "caution": "The crystal's structure or ground state is in some doubt; see the notes after the results.", "values": {"band_gap_eV": 3.08, "gap_type": "between opposite spins", "valence_top_at": "near k = (0.17, 0.17, 0.17)", "conduction_bottom_at": "Γ", "least_direct_gap_eV": 3.37, "least_direct_gap_at": "Γ", "sizes_of_the_largest_moments_within_atomic_spheres_μB": {"Fe": 3.78, "O": 0.18}}, "structure": {"cell": {"a": 10.942}, "sites": [["K", "4a", 0.0189, 0.0189, 0.0189], ["K", "4a", 0.1823, 0.1823, 0.1823], ["K", "4a", 0.8511, 0.8511, 0.8511], ["K", "12b", 0.0296, 0.788, 0.5837], ["K", "12b", 0.0359, 0.7458, 0.089], ["Fe", "4a", 0.3476, 0.3476, 0.3476], ["Fe", "4a", 0.6775, 0.6775, 0.6775], ["O", "4a", 0.4496, 0.4496, 0.4496], ["O", "12b", 0.0651, 0.6925, 0.3327], ["O", "12b", 0.0921, 0.8169, 0.8451]], "relaxed_in": "r²SCAN+U (U = 2.5 eV on Fe)", "starting_structure": "a calculated one from the Materials Project"}, "ground_state": {"method": "r²SCAN+U", "program": "dft", "energy_above_hull_meV_per_atom": 0, "band_gap_eV": 2.48, "magnetic_order": "ferromagnetic", "kind_of_order_is_decided_in_this_method": false}, "notes_on_the_results": {"notes": ["The valence top is in the minority spin, and the conduction bottom in the other.", "At their nearest, the two edges' k-points lie 0.17 Å⁻¹ apart.", "The remaining notes are on the crystal's structure and ground state.", "The magnetic order is undecided, since the lowest states are too close to rank with confidence.", "The gap depends on the order: in r²SCAN+U and on the same k-points, another state, with opposed spins and no net moment, has a gap that is 0.18 eV wider."]}, "run_times": {"this_property": ["HSE06 single point with band energies (72 atoms, 4 k-points, bands at 1 k-point, spin-polarised): 89 s on 32 vCPUs (Intel Xeon)."]}}